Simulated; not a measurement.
{"formula": "Mg7Zn", "space_group": "I4/mmm", "property": "optical response and colour of a metal", "method": {"name": "r²SCAN", "program": "dft", "known_error": "In our tests on 21 metals, its reflectance near 633 nm missed the measured one by 4 percentage points in the median, but by 19 to 28 in copper, TiN and AuAl₂, and in an earlier test by 38 in VN."}, "notes": ["The spectrum is that of independent particles, without local fields or spin–orbit coupling. The free electrons' damping isn't calculated, but taken as 0.1 eV. The transitions between bands are smeared by 0.1 eV, and their lifetimes, which would smooth peaks and dips, are left out.", "A reflectance is a flat surface's at normal incidence, and the colour is that of its mirror reflection in daylight. They and ε are means over polarisations. The film is free-standing and has that mean ε, and the sunlight is AM1.5G. The sphere is far smaller than the wavelength, and a value for a range is a mean over photon energy.", "The lowest plasmon is taken as the first energy at which ε₁ rises through zero with an ε₂ under 2, or under 5 if that zero is sharp. The strongest peak of energy loss can lie far higher. Over 8 eV ε₁ often grazes zero, so the plasmon can be many eV wide, and another zero could have counted. Its energy hasn't been tested against measurement."], "values": {"unscreened_plasma_energy_of_free_electrons_eV": 7.85, "least_unscreened_plasma_energy_over_polarisations_eV": 7.77, "polarisation_of_plasmon_and_onset": "none, as they are those of the mean ε", "lowest_plasmon_eV": 11.08, "interband_onset_eV": null, "reflectance_percent": {"450 nm": 91, "550 nm": 91, "633 nm": 91, "650 nm": 91}, "permittivity_at_633_nm": {"ε1": -32, "ε2": 9.5}, "interband_ε2": {"0.5 eV": 120, "0.75 eV": 92, "1 eV": 50, "1.25 eV": 38, "1.5 eV": 20, "2 eV": 8.2, "3 eV": 2.4, "5 eV": 0.51}, "plasmonic_quality_−ε1/ε2_at_633_nm": 3.4, "colour_CIELAB": {"L*": 96, "a*": 0, "b*": 0, "C*": 0}, "sunlight_absorbed_by_an_opaque_piece_percent": 10, "daylight_through_a_10_nm_film_percent": 23, "width_of_hyperbolic_range_eV": 0.0, "absorption_of_a_small_sphere_in_water_um2_per_um3": {"400 to 700 nm": 4.4, "700 to 1350 nm": 1.1}, "mean_interband_ε2_from_800_to_2500_nm": 61}, "structure": {"cell": {"a": 4.448, "c": 17.198}, "sites": [["Mg", "2a", 0, 0, 0], ["Mg", "4e", 0, 0, 0.2486], ["Mg", "8g", 0, 0.5, 0.1182], ["Zn", "2b", 0, 0, 0.5]], "relaxed_in": "r²SCAN", "starting_structure": "a calculated one from the Alexandria database"}, "ground_state": {"method": "r²SCAN", "program": "dft", "energy_above_hull_meV_per_atom": 43, "magnetic_order": "none"}, "notes_on_the_results": {"notes": ["The free electrons' plasma energy is 7.85 eV (7.8 across c and 8.0 along c). With the transitions between bands, the lowest plasmon lies at 11.08 eV, where the mean ε₁ rises through zero and ε₂, with the free electrons' part, is 0.11.", "The mean ε₂ of the transitions between bands is already over 1 at 0.3 eV, the lowest energy that is looked at, so no onset is given. But it falls under 1 higher up. Counting only energies below 5 eV, it stays there longest from 4.01 eV, and that stretch lasts up to 20 eV, as far as is looked. A clear window, in which it stays under 1 just above the plasmon, is looked for only where the plasmon lies under 5 eV.", "The absorption of a small sphere of it in water has no strong, clear peak between 0.5 and 5 eV, but rises to 401 μm² per μm³ by 5 eV. The sphere's plasmon needs ε₁ near −3.5 and a small ε₂."]}, "run_times": {"this_property": ["r²SCAN single point with independent-particle optics (8 atoms, 400 k-points, 200-point k-mesh for the optics, 94 bands, k·p interpolation between the k-points): 58 s on 4 vCPUs (AMD EPYC)."]}}